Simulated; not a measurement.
{"formula": "CuIn2SeS3", "space_group": "P1", "property": "orbital make-up of the electronic states", "method": {"name": "r²SCAN, with Löwdin's projections of the states", "program": "our DFT code", "known_error": "In our tests on 61 crystals, our DFT code and VASP agreed within 0.05 eV on a centre and 1 point on a share nine times in ten, but another choice of orbitals often changes a share by 10 to 60% of itself, and typically moves a centre by 0.1 eV, or by 0.3 for an early metal's d and 0.7 for a metal's p."}, "notes": ["Our DFT code projects the states on free atoms' orbitals, made orthogonal by Löwdin's method, and our own script averages over energy, so counts and shares are approximate.", "A shell's centre is the mean energy of the middle 80% of its filled states, over all its element's atoms, and its marks are the means around their 10% and 90% points. Its count includes its share of the bonds, so a formally empty shell has one too.", "Energies are from the Fermi level, and states are counted down to −12 eV, or −17 for In 5s, In 5p, Se 4p and S 3p. A shell may have gaps between its marks, so its centre is a mean and needn't be a level. Weight in a distant band can pull a mark far out, and the centre too.", "Densities of states are of both spins, and are converged to about 5%, except beside narrow peaks and in dips. Those at the Fermi level are averaged over about 0.1 eV, so beside a steep edge they take in its tail.", "The rest of the states lies in shells that aren't named, such as most elements' outer s, or in no orbital, as between the atoms. Most metals' empty p shells aren't projected on, so their neighbours' counts and shares take in part of that weight.", "These states are calculated without spin–orbit coupling, which would split In 5p and Se 4p."], "caution": "The crystal's structure or ground state is in some doubt; see the notes after the results.", "structure": {"cell": {"a": 5.588, "b": 5.335, "c": 6.82, "alpha": 112.93, "beta": 113.13, "gamma": 89.88}, "sites": [["Cu", "1a", 0, 0, 0], ["In", "1a", 0.5069, 0.4831, 0.9938], ["In", "1a", 0.7524, 0.2291, 0.4928], ["Se", "1a", 0.1344, 0.654, 0.7268], ["S", "1a", 0.3534, 0.3514, 0.2422], ["S", "1a", 0.6292, 0.0709, 0.7427], ["S", "1a", 0.9039, 0.8533, 0.2407]], "relaxed_in": "r²SCAN", "starting_structure": "a calculated one from the Open Quantum Materials Database"}, "values": {"filled_shells": {"Cu 3d": {"electrons_per_atom": 9.5, "centre_eV": -2.23, "lower_mark_eV": -3.5, "upper_mark_eV": -0.6}, "In 5s": {"electrons_per_atom": 1.0, "centre_eV": -6.23, "lower_mark_eV": -12.9, "upper_mark_eV": -3.2}, "In 5p": {"electrons_per_atom": 1.5, "centre_eV": null, "lower_mark_eV": null, "upper_mark_eV": -1.4}, "Se 4p": {"electrons_per_atom": 4.5, "centre_eV": -2.41, "lower_mark_eV": -4.9, "upper_mark_eV": -0.5}, "S 3p": {"electrons_per_atom": 4.7, "centre_eV": -2.62, "lower_mark_eV": -5.1, "upper_mark_eV": -0.6}}, "states_at_the_fermi_level_per_eV_per_atom": 0.5, "mean_states_per_eV_per_atom_in_ranges_from_the_fermi_level": {"−1.5 to 0 eV": 0.79, "−0.3 to 0 eV": 0.65, "0 to 0.3 eV": 0.41, "0 to 1.5 eV": 0.095}, "shares_at_the_fermi_level_percent": {"S 3p": 43, "Cu 3d": 29, "Se 4p": 21, "In 5p": 2, "In 5s": 1, "the rest": 4}, "states_at_the_fermi_level_per_eV_per_atom_of_its_element": {"Cu 3d": 1.01, "In 5s": 0.01, "In 5p": 0.04, "Se 4p": 0.74, "S 3p": 0.5}}, "ground_state": {"method": "r²SCAN", "program": "our DFT code", "energy_above_hull_meV_per_atom": 96, "magnetic_order": "ferromagnetic"}, "notes_on_the_results": {"notes": ["Part of In 5p lies far down, among the s bands, which pull its lower mark down to −12.8 eV, and can pull its centre too, which comes out at −5.61 eV, so neither is given as a value.", "Within 1.5 eV of the Fermi level the density of states, per eV and atom and averaged over about 0.1 eV, is highest (1.00) at the lower end of that range. Within 1.5 eV of the Fermi level it is lowest (0.000) at +1.15 eV.", "The remaining notes are on the crystal's structure and ground state.", "DFT often gives a metal weak moments that the real one lacks, so this one's may not be real."]}, "run_times": {"this_property": ["Our DFT code, r²SCAN single point with density of states (7 atoms, 336 k-points, 2,184-point k-mesh for the density of states, spin-polarised): 4.0 min on 16 vCPUs (AMD EPYC)."]}}